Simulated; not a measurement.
{"formula": "Ba2In5P5", "space_group": "Pnma", "property": "self-trapping of a carrier as a small polaron", "of": {"carrier": "electron"}, "method": {"name": "r²SCAN+rVV10 supercell at one k-point, searched from several distortions in PBEsol, with the carrier's self-interaction avoided by taking its energy from an orbital of the distorted, neutral cell and its forces from a run with a twentieth of it", "program": "VASP 6.6.1, with our DFT code for the permittivities", "known_error": "In 34 cases in oxides and halides, of which only three were free holes, it agreed with measurement on whether a carrier traps itself."}, "notes": ["A starting distortion around a single atom was calculated for Ba and In, and for no other element.", "Only a few of the crystal's bonds and sites were distorted, so a trap elsewhere isn't ruled out."], "caution": "The crystal's structure or ground state is in some doubt; see the notes after the results.", "values": {"trapping_energy_eV": 0.0}, "structure": {"cell": {"a": 17.316, "b": 4.17, "c": 17.519}, "sites": [["Ba", "4c", 0.0196, 0.25, 0.1216], ["Ba", "4c", 0.0415, 0.25, 0.63], ["In", "4c", 0.1576, 0.25, 0.3102], ["In", "4c", 0.1717, 0.25, 0.9412], ["In", "4c", 0.2897, 0.25, 0.6258], ["In", "4c", 0.3134, 0.25, 0.2767], ["In", "4c", 0.3298, 0.25, 0.9725], ["P", "4c", 0.084, 0.25, 0.4412], ["P", "4c", 0.1046, 0.25, 0.8088], ["P", "4c", 0.3025, 0.25, 0.1249], ["P", "4c", 0.3849, 0.25, 0.5116], ["P", "4c", 0.3917, 0.25, 0.7353]], "relaxed_in": "r²SCAN+rVV10", "starting_structure": "a measured one from the Crystallography Open Database"}, "ground_state": {"method": "r²SCAN+rVV10", "program": "our DFT code", "energy_above_hull_meV_per_atom": 0, "magnetic_order": "none"}, "notes_on_the_results": {"notes": ["The supercell has 144 atoms, and its images lie 12.5 Å apart. In that cell, at one mean-value k-point, away from Γ, VASP relaxed six starting distortions with PBEsol, in which none bound the electron, and then the likeliest of them with r²SCAN+rVV10. In r²SCAN+rVV10, at that k-point, the undistorted cell's lowest empty orbital is 41% on Ba, 38% on In and 21% on P, counting only what lies within spheres about the atoms, which would miss much of it if it is s-like.", "No self-trapped electron was found. From the likeliest starting structure it spread too far to count as localised in both functionals, even when the forces that it exerts on the atoms were artificially increased. So the trapping energy is given as 0. A large polaron, wider than the cell, isn't ruled out.", "The remaining notes are on the crystal's structure and ground state.", "At its size, the gap in r²SCAN+rVV10 is typically 20 to 40% too narrow, by our tests, and can be under half the real one."]}, "run_times": {"this_property": ["Our DFT code, r²SCAN single point (48 atoms, 8 k-points): 37 s on 4 vCPUs (AMD EPYC).", "Our DFT code, r²SCAN single point (48 atoms, 40 k-points): 25 s on 16 vCPUs (AMD EPYC).", "Our DFT code, r²SCAN single point with band energies, 2 runs (48 atoms, 24 k-points): 30 s (bands at 5 k-points) and 77 s (bands at 68 k-points) on 16 vCPUs (AMD EPYC).", "Our DFT code, r²SCAN DFPT Γ-point phonons, permittivity and Born charges with their ground state (48 atoms, 40 k-points, further k-points of its own for the field's response): 27 min on 16 vCPUs (AMD EPYC).", "pydefect, finite-size charge corrections: 3 s on 4 vCPUs (Intel Xeon)."]}}